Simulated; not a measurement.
{"formula": "Bi6MgO8(SO4)2", "space_group": "C2", "property": "relaxed structure and formation energy", "method": {"name": "r²SCAN", "program": "dft", "known_error": "On oxides and halides in our tests, it missed measured formation enthalpies by 0.07 eV per atom and volumes by 1% on average. Its competing phases and elements may have used any of our builds. Put on one zero, their energies agreed within 0.13 meV per atom in nine of ten, but about one magnetic run in fifty ended in another state."}, "notes": ["A learned potential took the relaxation's first steps, and DFT finished it. No distortion of lower symmetry was looked for, except any that an order of spins or orbitals brings, so the crystal may be unstable against one.", "The values with spin–orbit coupling rest on a further run, with no atom moved. All the others leave it out. In our tests on four compounds of Pb, formation energies lay 0.12 eV per atom below measured enthalpies on average without the coupling, and 0.03 below with it.", "The hull is built from a list of measured and predicted phases of these elements, in the same method. Most of those were relaxed by a learned potential and then loosely by DFT, which in a few left the potential's cell as it was.", "Without spin–orbit coupling, which lowers free atoms of Tl, Pb, Bi and Po, the cohesive energy is too high.", "A label such as Bi1 counts that element's sites, in the structure's order.", "Our list of phases has no other structure of this formula, so none was compared.", "With spin–orbit coupling a gap in r²SCAN is usually too narrow, so it needn't be nearer the real one than the gap without."], "structure": {"cell": {"a": 15.557, "b": 5.543, "c": 11.347, "beta": 131.85}, "sites": [["Bi", "4c", 0.0221, 0, 0.6947], ["Bi", "4c", 0.1535, 0.5054, 0.6457], ["Bi", "4c", 0.1608, 0.5787, 0.9906], ["Mg", "2a", 0, 0.9898, 0], ["S", "4c", 0.142, 0.4674, 0.2733], ["O", "2b", 0, 0.2774, 0.5], ["O", "2b", 0, 0.7558, 0.5], ["O", "4c", 0.0696, 0.4965, 0.3145], ["O", "4c", 0.093, 0.9313, 0.9436], ["O", "4c", 0.1061, 0.2437, 0.1776], ["O", "4c", 0.1192, 0.6775, 0.1723], ["O", "4c", 0.1622, 0.7286, 0.8111], ["O", "4c", 0.1729, 0.2339, 0.8141], ["O", "4c", 0.2348, 0.9551, 0.5871]], "relaxed_in": "r²SCAN", "before_relaxation": {"source": "a guess, made by putting other elements into another crystal's structure, and relaxing or resizing it with learned potentials", "space_group": "C2", "cell": {"a": 15.585, "b": 5.567, "c": 11.381, "beta": 131.87}, "sites": [["Bi", "4c", 0.0229, 0, 0.6943], ["Bi", "4c", 0.1534, 0.5044, 0.6448], ["Bi", "4c", 0.1601, 0.5789, 0.9892], ["Mg", "2a", 0, 0.9863, 0], ["S", "4c", 0.1423, 0.4673, 0.2704], ["O", "2b", 0, 0.2754, 0.5], ["O", "2b", 0, 0.7538, 0.5], ["O", "4c", 0.0715, 0.491, 0.3142], ["O", "4c", 0.0916, 0.9305, 0.9406], ["O", "4c", 0.1074, 0.2449, 0.1746], ["O", "4c", 0.1163, 0.6781, 0.1687], ["O", "4c", 0.1619, 0.7263, 0.8103], ["O", "4c", 0.174, 0.2332, 0.8133], ["O", "4c", 0.2341, 0.959, 0.5925]]}}, "values": {"formation_energy_eV_per_atom": -1.592, "energy_above_hull_meV_per_atom": 0, "cohesive_energy_eV_per_atom": 4.26, "band_gap_eV": 3.57, "gap_is_direct": false, "least_direct_gap_eV": 3.61, "density_g_per_cm3": 7.28, "volume_Å3_per_atom": 14.58, "magnetic_order": "none", "formation_energy_with_spin_orbit_eV_per_atom": -1.485, "band_gap_with_spin_orbit_eV": 3.24, "least_direct_gap_with_spin_orbit_eV": 3.28, "dimensions_of_bonding": 3, "is_polar": true, "nearest_neighbours_Å": {"S–O": 1.46, "Mg–O": 1.96, "Bi–O": 2.11}, "neighbours": {"Bi1": "8 O (5 at 2.19 to 2.52 and 3 at 3.03 to 3.10 Å) [1 more O at 3.43 Å]", "Bi2": "4 O (2 at 2.18, 1 at 2.26 and 1 at 2.29 Å) [BiO₄, all to one side, with angles of 73 to 120°]", "Bi3": "7 O (3 at 2.11 to 2.21 and 4 at 2.60 to 2.91 Å) [1 more O at 3.33 Å]", "Mg": "6 O (2 at 1.96, 2 at 2.08 and 2 at 2.33 Å) [MgO₆ octahedron, uneven bonds, angles 79 to 98°]", "S": "4 O (1 at 1.46, 2 at 1.49 and 1 at 1.50 Å)", "O1": "4 Bi (2 at 2.18 and 2 at 2.52 Å, the nearest two 109° apart)", "O2": "4 Bi (2 at 2.26 and 2 at 2.41 Å)", "O3": "1 S at 1.49 Å and 1 Bi at 2.91 Å (S–O–Bi 103°)", "O4": "1 Mg at 1.96 Å and 2 Bi at 2.11 and 2.28 Å", "O5": "1 S at 1.49 Å and 1 Mg at 2.08 Å", "O6": "1 S at 1.50 Å, 1 Mg at 2.33 Å and 1 Bi at 2.60 Å", "O7 and O8": "4 Bi (3 at 2.17 to 2.29 and 1 at 2.85 to 2.86 Å)", "O9": "1 S at 1.46 Å and 2 Bi at 3.03 and 3.06 Å"}, "shortest_distances_of_other_pairs_Å": {"Bi–Bi": 3.42, "Bi–Mg": 3.44}, "lowest_mixture_of_other_formulas": [{"formula": "Bi2MgO3(SO4)", "space_group": "Pbcm", "share_of_atoms": 0.44, "formation_energy_eV_per_atom": -1.762, "structure_is_by_analogy": true}, {"formula": "Bi2O2(SO4)", "space_group": "C2/c", "share_of_atoms": 0.3, "formation_energy_eV_per_atom": -1.479, "structure_is_from": "OQMD"}, {"formula": "Bi14O20(SO4)", "space_group": "Cm", "share_of_atoms": 0.26, "formation_energy_eV_per_atom": -1.341, "structure_is_from": "the Materials Project"}], "energy_above_that_mixture_meV_per_atom": -24}, "notes_on_the_results": {"notes": ["Through its 8 O, Bi1 shares a face with 1 Bi, edges with 5 Bi, and corners with 4 Bi, 1 Mg and 3 S. Through its 4 O, Bi2 shares edges with 4 Bi, and corners with 4 Bi (Bi–O–Bi 117 to 123°). Through its 7 O, Bi3 shares a face with 1 Bi, edges with 5 Bi and 1 Mg, and corners with 2 Bi and 2 S. Through its 6 O, Mg shares edges with 2 Bi, and corners with 2 Bi and 4 S. Through its 4 O, S shares corners with 5 Bi and 2 Mg.", "The formation energy is relative to rhombohedral Bi, hcp Mg, orthorhombic S₈ and O₂ molecules.", "The relaxed crystal is itself among the listed phases, one built by analogy with a form of Bi₆CoS₂O₁₆.", "No moments survive from a start with parallel spins.", "The band gap is indirect, from a point near k = (0.98, 0.31, −0.5) to Γ. The least direct gap lies at Γ. Here k is in the reciprocal axes of the conventional cell.", "Without spin–orbit coupling, a wide gap in r²SCAN of an oxide of Bi is typically within about 10% of the measured edge of absorption."]}, "run_times": {"relaxation_and_ground_state": ["The learned potential PET-MAD, first guess at the structure, which DFT may not use (25 atoms): 15 s on 4 vCPUs (AMD EPYC).", "r²SCAN single point, 2 runs (25 atoms, 24 k-points): 16 s and 41 s (spin-polarised) on 4 vCPUs (AMD EPYC).", "r²SCAN single point (25 atoms, 120 k-points): 32 s on 16 vCPUs (AMD EPYC).", "r²SCAN relaxation (25 atoms, 24 k-points, 9 steps): 20 s on 16 vCPUs (AMD EPYC).", "r²SCAN single point with band energies, 3 runs (25 atoms, 24 k-points): from 13 s (bands at 17 k-points) to 37 s (bands at 65 k-points) on 16 vCPUs (AMD EPYC), summing to 64 s.", "r²SCAN+SOC single point with band energies, 2 runs (25 atoms, 24 k-points): 27 s (bands at 12 k-points) and 38 s (with a search for the band edges over many further k-points) on 16 vCPUs (AMD EPYC).", "Together these used 53 vCPU-minutes."]}}